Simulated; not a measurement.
{"formula": "Zr2AuGa2", "space_group": "P4/mbm", "property": "Bader charges", "method": {"name": "r²SCAN, with Bader's analysis of the density", "program": "our DFT code", "known_error": "In our tests on over 100 crystals, our DFT code's and VASP's mean charges of an element differed by 0.01 e in the median, and by about 0.3 e at most, in perchlorates, where our DFT code's match a calculation with all the electrons."}, "notes": ["A Bader charge is not an oxidation state: in a salt it's usually smaller, and in an alloy it also counts how the atoms share the space.", "Our own script averages the atoms' charges, and gives any maximum of the density on a bond between two like atoms of a non-metal or metalloid to those atoms.", "Electrons between the atoms, as in an electride, count as an atom's unless the density has a maximum there.", "The values leave out spin–orbit coupling."], "values": {"mean_charges_e": {"Zr": 1.42, "Au": -1.45, "Ga": -0.69}, "mean_basin_volumes_Å3": {"Zr": 15.7, "Au": 25.4, "Ga": 17.6}}, "structure": {"cell": {"a": 6.617, "c": 4.2}, "sites": [["Zr", "4g", 0.1672, 0.6672, 0], ["Au", "2b", 0, 0, 0.5], ["Ga", "4h", 0.3665, 0.8665, 0.5]], "relaxed_in": "r²SCAN", "starting_structure": "a calculated one from the Alexandria database"}, "ground_state": {"method": "r²SCAN", "program": "our DFT code", "energy_above_hull_meV_per_atom": 5, "magnetic_order": "none"}, "run_times": {"this_property": ["Our DFT code, r²SCAN single point with Bader charges (10 atoms, 504 k-points): 34 s on 4 vCPUs (AMD EPYC)."]}}